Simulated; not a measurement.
{"formula": "Sr6Ge2NF", "space_group": "Fm-3m", "property": "relaxed structure and formation energy", "method": {"name": "r²SCAN+rVV10", "program": "dft"}, "notes": ["A learned potential took the relaxation's first steps, and DFT finished it. No distortion of lower symmetry was looked for, except any that an order of spins or orbitals brings, so the crystal may be unstable against one.", "The hull is built from a list of measured and predicted phases of these elements, in the same method. Most of those were relaxed by a learned potential and then loosely by DFT, which in a few left the potential's cell as it was.", "Our list of phases has no other structure of this formula, so none was compared."], "caution": "Some of these results are doubtful; see the notes after them.", "values": {"formation_energy_eV_per_atom": -1.245, "energy_above_hull_meV_per_atom": 5, "cohesive_energy_eV_per_atom": 3.79, "band_gap_eV": 0.21, "gap_is_direct": true, "least_direct_gap_eV": 0.21, "density_g_per_cm3": 4.44, "volume_Å3_per_atom": 26.34, "magnetic_order": "none", "dimensions_of_bonding": 3, "is_polar": false, "nearest_neighbours_Å": {"Sr–N": 2.48, "Sr–F": 2.61, "Sr–Ge": 3.6}, "neighbours": {"Sr": "1 N at 2.48 Å, 1 F at 2.61 Å (N–Sr–F 180°), 4 Sr at 3.50 Å and 4 Ge at 3.60 Å", "Ge": "12 Sr at 3.60 Å [cuboctahedron]", "N": "6 Sr at 2.48 Å [NSr₆ octahedron]", "F": "6 Sr at 2.61 Å [FSr₆ octahedron]"}, "lowest_mixture_of_other_formulas": [{"formula": "Sr2Ge", "space_group": "Pnma", "share_of_atoms": 0.6, "formation_energy_eV_per_atom": -0.665, "structure_is_from": "the Materials Project"}, {"formula": "Sr2NF", "space_group": "R-3m", "share_of_atoms": 0.4, "formation_energy_eV_per_atom": -2.129, "structure_is_by_analogy": true}], "energy_above_that_mixture_meV_per_atom": 5}, "structure": {"cell": {"a": 10.176}, "sites": [["Sr", "24e", 0.2433, 0, 0], ["Ge", "8c", 0.25, 0.25, 0.25], ["N", "4a", 0, 0, 0], ["F", "4b", 0.5, 0.5, 0.5]], "relaxed_in": "r²SCAN+rVV10", "before_relaxation": {"source": "a calculated one from the Alexandria database", "space_group": "Fm-3m", "cell": {"a": 10.315}, "sites": [["Sr", "24e", 0.2426, 0, 0], ["Ge", "8c", 0.25, 0.25, 0.25], ["N", "4a", 0, 0, 0], ["F", "4b", 0.5, 0.5, 0.5]]}}, "notes_on_the_results": {"notes": ["With a gap as narrow as this crystal's, r²SCAN+rVV10 can put the wrong valley lowest, as it does in Ge.", "The formation energy is relative to fcc Sr (ferromagnetic in r²SCAN+rVV10, unlike the real metal; the moments lower that metal by about 8 meV per Sr atom), diamond Ge, N₂ molecules and F₂ molecules.", "No moments survive from a start with parallel spins.", "The band gap is direct, at Γ.", "In r²SCAN+rVV10, a gap as narrow as this crystal's is often half the real one, or less."], "on_the_method": {"known_error": "On compounds with a large volume per atom in our tests, it missed measured formation enthalpies by 0.06 eV per atom and volumes by 1.7% on average. Its competing phases and elements may have used any of our builds. Put on one zero, their energies agreed within 0.13 meV per atom in nine of ten, but about one magnetic run in fifty ended in another state."}}, "run_times": {"relaxation_and_ground_state": ["The learned potential PET-MAD, first guess at the structure, which DFT may not use (10 atoms): 14 s on 4 vCPUs (AMD EPYC).", "r²SCAN+rVV10 single point, 4 runs (10 atoms): from 6 s (4×4×4 k-mesh, light settings) to 10 s (4×4×4 k-mesh, spin-polarised, light settings) on 4 vCPUs (AMD EPYC), summing to 36 s.", "r²SCAN+rVV10 relaxation (10 atoms, 4×4×4 k-mesh, 6 steps): 14 s on 4 vCPUs (AMD EPYC).", "r²SCAN+rVV10 single point with band energies, 4 runs (10 atoms, 5×5×5 k-mesh): from 6 s (bands at 2 k-points) to 12 s (bands at 32 k-points) on 4 vCPUs (AMD EPYC), summing to 33 s.", "Together these used 6.5 vCPU-minutes."]}}